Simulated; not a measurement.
{"formula": "SrCaHgPb", "space_group": "F-43m", "property": "relaxed structure and formation energy", "method": {"name": "r²SCAN", "program": "our DFT code", "known_error": "On alloys and other crystals with few anions or none in our tests, it missed measured formation enthalpies by 0.05 eV per atom and volumes by 1.5% on average. Its competing phases and elements may have used any of our builds. Put on one zero, their energies agreed within 0.13 meV per atom in nine of ten, but about one magnetic run in fifty ended in another state."}, "notes": ["A learned potential took the relaxation's first steps, and DFT finished it. No distortion of lower symmetry was looked for, except any that an order of spins or orbitals brings, so the crystal may be unstable against one.", "The hull is built from a list of measured and predicted phases of these elements, in the same method. Most of those were relaxed by a learned potential and then loosely by DFT, which in a few left the potential's cell as it was.", "Without spin–orbit coupling, which lowers free atoms of Tl, Pb, Bi and Po, the cohesive energy is too high.", "Our list of phases has no other structure of this formula, so none was compared.", "Without spin–orbit coupling, the gap in r²SCAN of a compound of Pb, Bi or Po can be far wider than the real one, as it is in PbTe and Bi₂Te₃.", "With spin–orbit coupling a gap in r²SCAN is usually too narrow, so it needn't be nearer the real one than the gap without."], "caution": "Some of these results are doubtful; see the notes after them.", "values": {"formation_energy_eV_per_atom": -0.706, "energy_above_hull_meV_per_atom": 8, "cohesive_energy_eV_per_atom": 2.5, "band_gap_eV": 0.3, "gap_is_direct": false, "least_direct_gap_eV": 0.38, "density_g_per_cm3": 7.2, "volume_Å3_per_atom": 30.89, "magnetic_order": "none", "formation_energy_with_spin_orbit_eV_per_atom": -0.739, "band_gap_with_spin_orbit_eV": 0.0, "states_at_fermi_level_with_spin_orbit_per_eV_per_atom": 0.017, "dimensions_of_bonding": 3, "is_polar": false, "nearest_neighbours_Å": {"Ca–Hg": 3.42, "Sr–Hg": 3.42, "Sr–Pb": 3.42}, "neighbours": {"Sr": "4 Hg at 3.42 Å, 4 Pb at 3.42 Å and 6 Ca at 3.95 Å", "Ca": "4 Hg at 3.42 Å, 4 Pb at 3.42 Å and 6 Sr at 3.95 Å", "Hg": "4 Ca at 3.42 Å and 4 Sr at 3.42 Å", "Pb": "4 Sr at 3.42 Å and 4 Ca at 3.42 Å"}, "shortest_distances_of_other_pairs_Å": {"Hg–Pb": 3.95}, "lowest_mixture_of_other_formulas": [{"formula": "Ca2HgPb", "space_group": "Fm-3m", "share_of_atoms": 0.5, "formation_energy_eV_per_atom": -0.706, "structure_is_from": "the Materials Project"}, {"formula": "Sr2HgPb", "space_group": "Fm-3m", "share_of_atoms": 0.5, "formation_energy_eV_per_atom": -0.723, "structure_is_from": "the Materials Project"}], "energy_above_that_mixture_meV_per_atom": 8}, "structure": {"cell": {"a": 7.907}, "sites": [["Sr", "4a", 0, 0, 0], ["Ca", "4b", 0.5, 0.5, 0.5], ["Hg", "4c", 0.25, 0.25, 0.25], ["Pb", "4d", 0.75, 0.75, 0.75]], "relaxed_in": "r²SCAN", "before_relaxation": {"source": "a calculated one from the Alexandria database", "space_group": "F-43m", "cell": {"a": 7.958}, "sites": [["Sr", "4a", 0, 0, 0], ["Ca", "4b", 0.5, 0.5, 0.5], ["Hg", "4c", 0.25, 0.25, 0.25], ["Pb", "4d", 0.75, 0.75, 0.75]]}}, "notes_on_the_results": {"notes": ["The values with spin–orbit coupling rest on a further run, with no atom moved. All the others leave it out. In our tests on six compounds, our DFT code and VASP differed by 0.01 eV per atom on average in the coupling's effect on the formation energy. The states at the Fermi level that it has with the coupling are averaged over about 0.1 eV, and the mesh of k-points doesn't resolve so few.", "With a gap as narrow as this crystal's, r²SCAN can put the wrong valley lowest, as it does in Ge.", "The formation energy is relative to fcc Sr (ferromagnetic in r²SCAN, unlike the real metal; the moments lower that metal by about 8 meV per Sr atom), fcc Ca, solid Hg and fcc Pb.", "No moments survive from a start with parallel spins.", "The band gap is indirect, from a point near k = (0.4, 0.4, 0.4) to a point near k = (0.38, 0.01, 0). The least direct gap lies at a point near k = (0.5, 0.49, 0.48). Here k is in the reciprocal axes of the conventional cell.", "With spin–orbit coupling any gap is at most 0.03 eV."]}, "run_times": {"relaxation_and_ground_state": ["The learned potential PET-MAD, first guess at the structure, which DFT may not use (4 atoms): 12 s on 4 vCPUs (AMD EPYC).", "Our DFT code, r²SCAN single point, 6 runs (4 atoms): from 5 s (5×5×5 k-mesh, light settings) to 16 s (8×8×8 k-mesh) on 4 vCPUs (Intel Xeon), summing to 56 s.", "Our DFT code, r²SCAN relaxation (4 atoms, 5×5×5 k-mesh, 4 steps): 9 s on 4 vCPUs (Intel Xeon).", "Our DFT code, r²SCAN single point with band energies, 6 runs (4 atoms, 6×6×6 k-mesh): from 5 s (bands at 9 k-points) to 21 s (bands at 50 k-points) on 4 vCPUs (Intel Xeon), summing to 83 s.", "Our DFT code, r²SCAN+SOC single point with band energies (4 atoms, 5×5×5 k-mesh, bands at 12 k-points): 11 s on 4 vCPUs (Intel Xeon).", "Our DFT code, r²SCAN+SOC single point with band energies (4 atoms, 5×5×5 k-mesh, with a search for the band edges over many further k-points): 13 s on 16 vCPUs (Intel Xeon).", "Our DFT code, r²SCAN+SOC single point with density of states (4 atoms, 11×11×11 k-mesh): 23 s on 16 vCPUs (Intel Xeon).", "Together these used 21 vCPU-minutes."]}}